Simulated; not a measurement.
{"material": "amorphous SiO₂/largely crystalline HfO₂ with an oxide layer of 75% Sr and 25% Mo", "family": "dipole layers between amorphous silica and largely crystalline hafnia", "design": {"dopant": "Sr", "codopant": "Mo", "share": 25}, "added_cations_1e14_per_cm2": {"Mo": 1.81, "Sr": 5.44}, "method": "Learned potentials made this structure. NEP89 quenched the two films, and PET-MAD relaxed them, and then, with every mass set to 25 u, melted the middle of the stack at 5000 K, held it at 3200 K for 4.5 ps, cooled it to 1400 K in 9 ps and then to 100 K, and relaxed it. r²SCAN at 500 eV (PAW, Γ point, dipole correction) then relaxed it for up to 12 steps, towards 0.12 eV/Å. Atoms tagged 0 stayed where the potentials put them, and those tagged 2 moved as one body. The undoped stacks' and crystalline oxides' values were calculated beforehand in the DFT code, with the same PAW files. A threshold shift is the vacuum step of a blank, which is the same stack with a layer of HfO₂, less this stack's.", "check_against_measurements": "This method missed its check: for six elements, differences between mean shifts were 0.32 V off, where 0.25 was allowed and predicting no change gives 0.44. That supports a large change's direction, and not its size. The other quantities are unchecked. No measured shift was compared for Mo. Measured with Sr alone, in other stacks: the most negative of five caps of unknown dose (Kirsch et al., Applied Physics Letters, 2008), whose shifts were 0.25 to 0.6 V in size (Sivasubramani et al., VLSI Symposium 2007).", "limits": "There is no silicon channel, gate metal or fixed charge, and the layer was put at the interface by hand. The potentials have no explicit long-range electrostatics. PET-MAD's energies favour large dipoles more than r²SCAN's do, so it probably exaggerates differences between layers. The slab's free faces can set its gap. The melt's height is fixed by an assumed volume for each oxide, which the added thickness mostly repeats.", "note": "This is one small glass. Its step scatters from glass to glass by 0.6 to 1.2 V, depending on the layer, so only the mean of many is a prediction. A state's shares are as the DFT code divides it among the atoms, and another division would give other shares.", "zero_of_the_shifts": "The blank only adds HfO₂ to HfO₂, which should shift nothing, yet its vacuum step lies 0.26 ± 0.05 V from that of the stack with no layer, for an unknown cause. So the zero of these shifts is unsure by about that much, and those from the blank were mostly more negative than the measured ones.", "threshold_shift_of_all_cells_V": {"mean": -0.851, "standard_error": 0.081, "cells": 127, "mean_from_the_stack_with_no_layer": -0.588}, "r2SCAN": {"vacuum_step_hafnia_less_silica_eV": -0.666, "slab_gap_eV": 3.422, "highest_filled_state_shares": {"O": 0.93, "Si": 0.0, "Hf": 0.04, "Sr": 0.03, "Mo": 0.0}, "lowest_empty_state_shares": {"O": 0.41, "Si": 0.0, "Hf": 0.01, "Sr": 0.02, "Mo": 0.55}, "threshold_shift_V": -0.101, "largest_force_left_eV_per_angstrom": 0.117, "dopants": {"Mo": {"effective_coordination_number": 3.93, "oxygen_bond_angstrom": 1.767, "share_of_its_oxygens_on_Si": 0.0, "share_of_its_oxygens_on_Hf": 0.25}, "Sr": {"effective_coordination_number": 5.1, "oxygen_bond_angstrom": 2.519, "share_of_its_oxygens_on_Si": 0.42, "share_of_its_oxygens_on_Hf": 0.42}}, "Si_O_Si_bridges": 44, "oxygens_on_one_Si": 8, "O_O_bonds": 0}, "structure_from_the_learned_potentials": {"cell_angstrom": [10.5, 10.5, 30.0], "elements": "O Si Si O O Si Si O O Si O O O O O O Si Si O O O O O Si O O O O O Si O O Si Si Si O O O O O Si O Si O O Si O Si O O O O O O Si Si Si O Si O Si O O O O O Si Si Si O O O O O Hf O O O O O Hf O Hf O Hf O O O O Hf O O O O O Hf O Hf Hf O Hf O O Hf Hf O O O O Hf O O Hf O O Hf Hf O Hf Hf O Hf Hf O O O Hf O O O O Hf O Hf O O Hf Hf O O O O O O Sr O O O Sr O O O Sr O O O Sr Mo Sr Mo O O Sr O", "tags": "10001001011011011111001100001111101001110010110010011001110010110010011122221221212122121122222112222121121211221221121211111121211221122211111111111111111111111111", "positions_angstrom": [[1.8, 2.681, 11.138], [0.858, 0.258, 6.795], [0.683, 7.931, 6.447], [0.767, 7.976, 8.077], [6.204, 5.378, 14.088], [5.648, 7.048, 6.702], [1.409, 3.101, 6.86], [5.556, 2.201, 10.78], [6.904, 7.275, 5.649], [10.412, 0.242, 14.146], [1.516, 8.12, 12.157], [8.52, 2.298, 8.323], [9.017, 3.058, 18.989], [8.132, 2.129, 10.952], [2.857, 6.079, 8.167], [8.999, 0.581, 14.849], [6.786, 1.808, 11.818], [5.502, 3.718, 10.234], [9.246, 7.373, 11.731], [2.351, 8.791, 9.838], [10.346, 3.455, 6.602], [1.143, 9.414, 5.913], [2.103, 0.12, 11.666], [10.445, 8.474, 11.846], [4.306, 6.373, 6.046], [8.108, 4.556, 7.101], [7.948, 8.412, 7.734], [8.141, 2.042, 5.849], [10.001, 9.511, 13.015], [9.253, 2.332, 9.838], [7.892, 5.207, 12.041], [2.019, 5.069, 10.265], [5.292, 8.037, 10.645], [8.178, 8.204, 6.113], [1.007, 1.336, 11.567], [1.36, 10.481, 8.318], [1.685, 6.778, 5.919], [4.246, 4.195, 9.354], [6.077, 9.15, 9.696], [0.282, 4.732, 17.183], [8.206, 0.493, 6.403], [6.148, 6.028, 7.85], [6.503, 4.636, 12.747], [6.993, 0.261, 7.498], [6.695, 0.396, 12.469], [2.622, 9.097, 11.383], [1.627, 2.932, 8.447], [8.802, 3.104, 6.926], [10.314, 9.134, 10.347], [5.395, 8.51, 7.431], [6.852, 3.969, 9.352], [10.384, 1.226, 10.349], [4.392, 6.785, 10.104], [9.749, 0.4, 6.917], [2.838, 5.842, 6.573], [1.303, 3.637, 9.916], [8.014, 6.505, 11.098], [6.637, 7.431, 11.422], [6.639, 9.308, 8.166], [1.596, 1.596, 6.227], [5.897, 2.901, 17.258], [2.412, 4.269, 6.287], [4.219, 8.808, 11.648], [10.149, 3.725, 9.922], [9.667, 7.594, 5.924], [8.064, 9.692, 5.408], [3.414, 5.585, 9.562], [0.899, 9.18, 9.168], [7.376, 5.182, 8.418], [8.161, 6.151, 9.518], [8.698, 10.17, 18.808], [5.4, 4.677, 11.556], [4.566, 6.542, 22.78], [4.236, 8.292, 24.591], [3.087, 10.042, 24.165], [7.045, 4.792, 24.545], [8.207, 5.556, 16.348], [9.489, 8.295, 24.588], [7.088, 10.046, 22.586], [3.178, 4.798, 20.721], [0.424, 1.292, 23.059], [5.991, 10.025, 18.919], [5.68, 4.791, 23.067], [8.456, 4.862, 20.662], [3.09, 3.042, 24.163], [1.793, 4.798, 24.541], [6.257, 2.85, 18.912], [7.093, 6.536, 22.584], [7.182, 2.553, 16.404], [7.308, 10.036, 20.482], [4.564, 3.042, 22.772], [4.562, 10.045, 22.781], [9.815, 6.546, 22.776], [1.791, 1.292, 24.531], [9.488, 4.798, 24.592], [2.091, 10.029, 20.438], [0.675, 1.235, 20.971], [8.344, 6.542, 24.168], [5.678, 1.294, 23.07], [9.486, 1.288, 24.587], [8.342, 3.043, 24.174], [8.474, 8.348, 20.673], [1.838, 3.046, 22.579], [2.138, 2.987, 20.439], [4.652, 4.86, 19.246], [7.094, 3.043, 22.587], [4.247, 8.349, 17.032], [9.814, 3.046, 22.783], [1.072, 2.455, 18.771], [9.984, 1.267, 19.362], [9.808, 10.042, 22.77], [7.047, 8.292, 24.537], [9.913, 4.953, 19.138], [1.838, 10.039, 22.578], [1.842, 6.542, 22.579], [7.501, 3.075, 20.509], [7.277, 6.611, 20.434], [4.233, 1.297, 24.591], [4.639, 8.303, 18.93], [3.09, 6.541, 24.166], [3.386, 10.239, 18.79], [4.696, 1.222, 19.347], [2.114, 6.551, 20.421], [0.742, 10.014, 18.855], [3.21, 8.307, 20.475], [9.366, 7.239, 14.486], [0.429, 4.796, 23.064], [4.928, 1.567, 17.2], [1.795, 8.294, 24.536], [5.944, 4.777, 20.855], [0.684, 8.357, 20.922], [8.342, 10.042, 24.167], [7.044, 1.296, 24.546], [9.909, 8.337, 19.239], [5.961, 8.314, 20.914], [4.235, 4.788, 24.586], [0.428, 8.296, 23.06], [5.676, 8.294, 23.067], [3.447, 6.418, 18.812], [5.966, 1.266, 20.945], [5.95, 6.616, 18.893], [8.489, 1.291, 20.778], [5.167, 4.346, 17.217], [3.216, 1.249, 20.808], [8.597, 3.352, 14.762], [7.15, 8.226, 15.786], [0.265, 4.542, 14.396], [2.489, 3.496, 15.755], [2.408, 1.443, 16.924], [8.715, 6.597, 18.905], [1.115, 10.416, 15.171], [3.66, 3.011, 19.044], [7.267, 0.103, 16.746], [0.32, 1.444, 13.046], [0.739, 6.714, 18.967], [0.664, 4.708, 20.735], [7.583, 9.027, 13.363], [1.343, 4.812, 15.729], [1.82, 8.486, 16.611], [8.64, 7.211, 16.036], [6.837, 3.023, 12.979], [9.832, 8.151, 17.071], [5.051, 6.34, 15.918], [2.275, 6.331, 15.581]]}, "structure_after_r2SCAN": {"cell_angstrom": [10.5, 10.5, 30.0], "elements": "O Si Si O O Si Si O O Si O O O O O O Si Si O O O O O Si O O O O O Si O O Si Si Si O O O O O Si O Si O O Si O Si O O O O O O Si Si Si O Si O Si O O O O O Si Si Si O O O O O Hf O O O O O Hf O Hf O Hf O O O O Hf O O O O O Hf O Hf Hf O Hf O O Hf Hf O O O O Hf O O Hf O O Hf Hf O Hf Hf O Hf Hf O O O Hf O O O O Hf O Hf O O Hf Hf O O O O O O Sr O O O Sr O O O Sr O O O Sr Mo Sr Mo O O Sr O", "tags": "10001001011011011111001100001111101001110010110010011001110010110010011122221221212122121122222112222121121211221221121211111121211221122211111111111111111111111111", "positions_angstrom": [[1.769, 2.648, 11.156], [0.858, 0.258, 6.795], [0.683, 7.931, 6.447], [0.767, 7.976, 8.077], [6.092, 5.387, 13.978], [5.648, 7.048, 6.702], [1.409, 3.101, 6.86], [5.534, 2.15, 10.695], [6.904, 7.275, 5.649], [10.312, 0.116, 14.103], [1.5, 8.079, 12.125], [8.52, 2.298, 8.323], [8.749, 2.798, 18.807], [8.108, 2.096, 10.939], [2.857, 6.079, 8.167], [8.889, 0.454, 14.782], [6.738, 1.768, 11.768], [5.479, 3.672, 10.173], [9.262, 7.284, 11.662], [2.351, 8.786, 9.828], [10.346, 3.455, 6.602], [1.143, 9.414, 5.913], [2.088, 0.089, 11.662], [10.423, 8.405, 11.808], [4.306, 6.373, 6.046], [8.108, 4.556, 7.101], [7.948, 8.412, 7.734], [8.141, 2.042, 5.849], [9.925, 9.411, 12.967], [9.242, 2.316, 9.846], [7.838, 5.14, 11.973], [2.038, 5.03, 10.269], [5.282, 8.009, 10.627], [8.178, 8.204, 6.113], [0.978, 1.296, 11.577], [1.36, 10.481, 8.318], [1.685, 6.778, 5.919], [4.238, 4.16, 9.273], [6.067, 9.136, 9.689], [0.051, 4.418, 16.992], [8.206, 0.493, 6.403], [6.148, 6.028, 7.85], [6.442, 4.596, 12.686], [6.993, 0.261, 7.498], [6.639, 0.347, 12.401], [2.612, 9.07, 11.378], [1.627, 2.932, 8.447], [8.802, 3.104, 6.926], [10.305, 9.113, 10.331], [5.395, 8.51, 7.431], [6.852, 3.969, 9.352], [10.365, 1.197, 10.347], [4.388, 6.755, 10.088], [9.749, 0.4, 6.917], [2.838, 5.842, 6.573], [1.293, 3.608, 9.928], [8.004, 6.451, 11.067], [6.634, 7.389, 11.378], [6.639, 9.308, 8.166], [1.596, 1.596, 6.227], [5.61, 2.642, 17.1], [2.412, 4.269, 6.287], [4.209, 8.767, 11.642], [10.142, 3.704, 9.932], [9.667, 7.594, 5.924], [8.064, 9.692, 5.408], [3.418, 5.547, 9.547], [0.899, 9.18, 9.168], [7.376, 5.182, 8.418], [8.184, 6.138, 9.483], [8.425, 9.888, 18.641], [5.342, 4.62, 11.488], [4.284, 6.272, 22.606], [3.954, 8.022, 24.417], [2.805, 9.772, 23.991], [6.763, 4.522, 24.37], [8.023, 5.303, 16.172], [9.207, 8.025, 24.414], [6.805, 9.776, 22.411], [2.908, 4.543, 20.556], [0.142, 1.023, 22.884], [5.727, 9.778, 18.773], [5.398, 4.522, 22.892], [8.197, 4.607, 20.475], [2.808, 2.772, 23.988], [1.51, 4.528, 24.367], [5.994, 2.571, 18.741], [6.811, 6.266, 22.409], [6.88, 2.309, 16.218], [7.051, 9.778, 20.321], [4.281, 2.772, 22.598], [4.28, 9.775, 22.606], [9.532, 6.276, 22.601], [1.509, 1.023, 24.357], [9.206, 4.528, 24.417], [1.81, 9.77, 20.281], [0.396, 0.972, 20.791], [8.061, 6.273, 23.994], [5.396, 1.025, 22.895], [9.204, 1.018, 24.412], [8.06, 2.774, 23.999], [8.196, 8.075, 20.507], [1.556, 2.776, 22.404], [1.859, 2.725, 20.27], [4.367, 4.606, 19.089], [6.812, 2.773, 22.412], [4.065, 8.141, 16.906], [9.532, 2.777, 22.608], [0.813, 2.172, 18.599], [9.716, 0.998, 19.178], [9.526, 9.773, 22.596], [6.765, 8.022, 24.362], [9.639, 4.696, 18.948], [1.556, 9.77, 22.404], [1.56, 6.272, 22.404], [7.241, 2.815, 20.336], [7.007, 6.34, 20.254], [3.95, 1.027, 24.416], [4.382, 8.056, 18.824], [2.808, 6.272, 23.992], [3.121, 9.967, 18.657], [4.42, 0.965, 19.211], [1.831, 6.285, 20.253], [0.475, 9.736, 18.689], [2.924, 8.044, 20.333], [9.125, 7.068, 14.317], [0.147, 4.527, 22.89], [4.664, 1.294, 17.052], [1.513, 8.025, 24.361], [5.68, 4.506, 20.671], [0.401, 8.084, 20.744], [8.059, 9.772, 23.993], [6.762, 1.027, 24.372], [9.633, 8.072, 19.077], [5.68, 8.044, 20.724], [3.952, 4.518, 24.411], [0.146, 8.026, 22.886], [5.394, 8.024, 22.892], [3.171, 6.179, 18.652], [5.706, 1.01, 20.781], [5.683, 6.344, 18.707], [8.229, 1.03, 20.595], [4.87, 4.078, 17.062], [2.944, 0.99, 20.656], [8.491, 3.103, 14.76], [6.955, 8.023, 15.683], [0.074, 4.401, 14.198], [2.223, 3.203, 15.531], [2.197, 1.198, 16.78], [8.431, 6.342, 18.708], [0.986, 10.206, 15.115], [3.388, 2.752, 18.892], [6.934, -0.132, 16.648], [0.269, 1.34, 13.044], [0.464, 6.437, 18.787], [0.391, 4.435, 20.541], [7.509, 8.961, 13.325], [1.142, 4.571, 15.557], [1.646, 8.22, 16.558], [8.429, 6.974, 15.88], [6.758, 2.982, 12.926], [9.635, 7.887, 16.905], [4.89, 6.154, 15.87], [2.105, 6.076, 15.497]]}, "run_times": ["melt and quench of 2 cells with the learned potential PET-MAD, 64 runs (164 atoms): 2,013 to 4,847 s each on 4 vCPUs (AMD EPYC, Intel Xeon).", "r²SCAN relaxation, 128 runs (164 atoms): 104 to 1,006 s each on 16 vCPUs (AMD EPYC, Intel Xeon).", "HSE06 single point, 4 runs (164 atoms): 482 to 941 s each on 16 vCPUs (AMD EPYC, Intel Xeon)."]}